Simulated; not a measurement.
{"formula": "Na3NpO4(OH)2·6H2O", "space_group": "C2/c", "property": "relaxed structure and formation energy", "method": {"name": "r²SCAN+rVV10", "program": "dft", "known_error": "On compounds of Pa to Cm in our tests, with or without rVV10, it missed over 50 measured formation enthalpies by 0.07 to 0.08 eV per atom and 147 volumes by 2.2% on average."}, "notes": ["The values with spin–orbit coupling rest on a further run, with no atom moved. All the others leave it out. With Pa to Cm we haven't tested the coupling's effect on the formation energy against measurement, and it can differ much between functionals and between programs.", "The hull is built from a list of measured and predicted phases of these elements, in the same method. Most of those were relaxed by a learned potential and then loosely by DFT, which in a few left the potential's cell as it was.", "In our tests the cohesive energies of Th to Cm missed by up to 1 eV per atom.", "The formation energy leaves out zero-point energy, which matters with so much hydrogen.", "A label such as Na1 counts that element's sites, in the structure's order.", "The formation energy is relative to bcc Na, α-Np, O₂ molecules and H₂ molecules.", "Our list of phases has no other structure of this formula, so none was compared.", "Neptunium has no stable isotope, so this crystal is radioactive.", "Where empty 5f levels set the gap, that in r²SCAN+rVV10 can be far narrower than a hybrid functional's, and we haven't tested it against measurement.", "With spin–orbit coupling a gap in r²SCAN+rVV10 is usually too narrow, so it needn't be nearer the real one than the gap without."], "values": {"formation_energy_eV_per_atom": -1.479, "energy_above_hull_meV_per_atom": 2, "cohesive_energy_eV_per_atom": 3.99, "band_gap_eV": 1.81, "gap_is_direct": true, "least_direct_gap_eV": 1.81, "density_g_per_cm3": 3.12, "volume_Å3_per_atom": 9.08, "magnetic_order": "none", "formation_energy_with_spin_orbit_eV_per_atom": -1.489, "band_gap_with_spin_orbit_eV": 1.5, "least_direct_gap_with_spin_orbit_eV": 1.5, "dimensions_of_bonding": 2, "is_polar": false, "nearest_neighbours_Å": {"O–H": 0.97, "Np–O": 1.89, "Na–O": 2.32}, "neighbours": {"Na1 and Na2": "6 O at 2.32 to 2.57 Å", "Np": "6 O (2 at 1.89, 2 at 1.91 and 2 at 2.31 Å) [NpO₆ octahedron, uneven bonds]", "O1, O3 and O5": "2 H at 0.98 to 0.99 Å (104 to 107° apart) and 2 Na at 2.32 to 2.57 Å (Na–O–Na 85 to 118°)", "O2": "1 H at 0.97 Å, 1 Np at 2.31 Å and 1 Na at 2.48 Å", "O4": "2 H at 1.80 and 1.83 Å (bonded to other atoms), 1 Np at 1.91 Å and 1 Na at 2.43 Å", "O6": "1 H at 1.78 Å (bonded to another atom), 1 Np at 1.89 Å and 1 Na at 2.35 Å", "H1": "1 O at 0.97 Å, facing 1 O at 2.12 Å (O–H···O 156°)", "H2, H3, H4, H6 and H7": "1 O at 0.98 Å, facing 1 O at 1.77 to 1.84 Å (O–H···O 164 to 170°)", "H5": "1 O at 0.99 Å, facing 1 O at 1.68 Å (O–H···O 175°)"}, "shortest_distances_of_other_pairs_Å": {"Na–Na": 3.24, "Na–Np": 3.43}, "lowest_mixture_of_other_formulas": [{"formula": "Na2(OH)2·7H2O", "space_group": "P2_1/c", "share_of_atoms": 0.45, "formation_energy_eV_per_atom": -1.181, "structure_is_from": "the Materials Project"}, {"formula": "H2O", "space_group": "R-3", "share_of_atoms": 0.3, "formation_energy_eV_per_atom": -1.067, "structure_is_from": "the Materials Project"}, {"formula": "Na2NpO4", "space_group": "Pbam", "share_of_atoms": 0.233, "formation_energy_eV_per_atom": -2.692, "structure_is_by_analogy": true}, {"formula": "O2", "space_group": "C2/m", "share_of_atoms": 0.017, "formation_energy_eV_per_atom": -0.068, "structure_is_from": "the Materials Project"}], "energy_above_that_mixture_meV_per_atom": 2}, "structure": {"cell": {"a": 12.942, "b": 8.737, "c": 10.919, "beta": 118.07}, "sites": [["Na", "4e", 0, 0.5818, 0.25], ["Na", "8f", 0.1286, 0.1599, 0.3843], ["Np", "4c", 0.25, 0.25, 0], ["O", "8f", 0.0622, 0.0438, 0.1682], ["O", "8f", 0.0962, 0.3795, 0.0048], ["O", "8f", 0.1329, 0.391, 0.272], ["O", "8f", 0.1551, 0.233, 0.8036], ["O", "8f", 0.1562, 0.3267, 0.5623], ["O", "8f", 0.1936, 0.0597, 0.0246], ["H", "8f", 0.0233, 0.333, 0.9903], ["H", "8f", 0.0832, 0.0598, 0.7065], ["H", "8f", 0.0996, 0.0546, 0.1092], ["H", "8f", 0.1349, 0.3827, 0.1833], ["H", "8f", 0.1311, 0.4354, 0.5436], ["H", "8f", 0.1672, 0.3019, 0.6552], ["H", "8f", 0.2035, 0.4463, 0.3361]], "relaxed_in": "r²SCAN+rVV10", "before_relaxation": {"source": "a calculated one from the Materials Project", "space_group": "C2/c", "cell": {"a": 13.523, "b": 8.971, "c": 11.065, "beta": 118.41}, "sites": [["Na", "4e", 0, 0.5791, 0.25], ["Na", "8f", 0.1288, 0.1578, 0.3861], ["Np", "4c", 0.25, 0.25, 0], ["O", "8f", 0.0625, 0.044, 0.1697], ["O", "8f", 0.1071, 0.3829, 0.0135], ["O", "8f", 0.132, 0.3946, 0.2739], ["O", "8f", 0.151, 0.2288, 0.8047], ["O", "8f", 0.1605, 0.3246, 0.5648], ["O", "8f", 0.1959, 0.0654, 0.0327], ["H", "8f", 0.0354, 0.3366, 0.9931], ["H", "8f", 0.0843, 0.0583, 0.7076], ["H", "8f", 0.1016, 0.0591, 0.1148], ["H", "8f", 0.1364, 0.3876, 0.1866], ["H", "8f", 0.1359, 0.4314, 0.5459], ["H", "8f", 0.1675, 0.2979, 0.6554], ["H", "8f", 0.1996, 0.4507, 0.3394]]}}, "notes_on_the_results": {"notes": ["DFT reaches this structure both by itself and after a learned potential has taken the relaxation's first steps. No distortion of lower symmetry was looked for, except any that an order of spins or orbitals brings, so the crystal may be unstable against one.", "Through its 6 O, Na1 shares edges with 2 Np, and corners with 2 Na (Na–O–Na 118°). Through its 6 O, Na2 shares edges with 2 Na, and corners with 1 Na (Na–O–Na 118°) and 1 Np. Through its 6 O, Np shares edges with 2 Na, and corners with 2 Na.", "The strongest bonds, judged by their lengths, form layers, and the shortest contact between those is O–H at 1.77 Å. Between atoms other than H it is O–O at 2.73 Å.", "The relaxed crystal is itself among the listed phases, one from the Materials Project, and the Materials Project or the COD lists a sample in its space group.", "No moments survive from a start with parallel spins.", "The band gap is direct, at the zone-boundary point k = (1, 0, 0). The conduction bands are as low at Γ, to within 0.01 eV. Here k is in the reciprocal axes of the conventional cell."]}, "run_times": {"relaxation_and_ground_state": ["The learned potential PET-OMat, first guess at the structure, which DFT may not use (60 atoms): 25 s on 4 vCPUs (AMD EPYC).", "r²SCAN+rVV10 single point, 5 runs (60 atoms): from 23 s (15 k-points) to 2.4 min (18 k-points, spin-polarised) on 16 vCPUs (AMD EPYC), summing to 7.4 min.", "r²SCAN+rVV10 relaxation, 5 runs (60 atoms): from 48 s (18 k-points, 2 steps) to 8.2 min (18 k-points, 21 steps) on 16 vCPUs (AMD EPYC), summing to 13 min.", "r²SCAN+rVV10 single point with band energies, 2 runs (60 atoms, 18 k-points): 28 s (bands at 20 k-points) and 37 s (bands at 66 k-points) on 16 vCPUs (AMD EPYC).", "r²SCAN+rVV10+SOC single point with band energies, 2 runs (60 atoms, 15 k-points): 2.7 min (bands at 13 k-points) and 35 min (with a search for the band edges over many further k-points) on 16 vCPUs (AMD EPYC).", "Together these used 16 vCPU-hours."]}}